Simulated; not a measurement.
{"formula": "K7BaY2B15O30", "space_group": "R32", "property": "point defect", "of": {"defect": "Be on B's site", "site": ["B", "9d", 0.7484, 0, 0]}, "method": {"name": "DD-RSH-CAM supercell at one k-point, with the atoms held where r²SCAN left them after a search in PBEsol, and corrected for its size", "program": "VASP 6.6.1, with our DFT code for the band gap and the permittivities, and pydefect 0.10.1 for the correction", "known_error": "Four deep acceptors' levels were 0.4 to 1.2 eV deeper than measured."}, "notes": ["Only the nearest neighbours are listed, so longer bonds may be left out.", "In our tests on nine oxides of Zn, Cd or main-group metals, DD-RSH-CAM's gap was always wider than the measured one, by 0.7 eV on average. So this gap may be too wide, and levels may lie nearer one edge or both than is given.", "The remaining notes are on the crystal's structure and ground state.", "The gap in r²SCAN is typically 20 to 30% too narrow, by our tests."], "structure": {"cell": {"a": 13.005, "c": 15.849}, "sites": [["K", "3a", 0, 0, 0], ["K", "9d", 0.4888, 0, 0], ["K", "9e", 0.4656, 0, 0.5], ["Ba", "3b", 0, 0, 0.5], ["Y", "6c", 0, 0, 0.2685], ["B", "9d", 0.7484, 0, 0], ["B", "18f", 0.0795, 0.544, 0.2874], ["B", "18f", 0.1006, 0.8711, 0.1297], ["O", "18f", 0.005, 0.8167, 0.0756], ["O", "18f", 0.0082, 0.4746, 0.2203], ["O", "18f", 0.0364, 0.5974, 0.3406], ["O", "18f", 0.0367, 0.1455, 0.6314], ["O", "18f", 0.0639, 0.1671, 0.1955]], "relaxed_in": "r²SCAN", "starting_structure": "a measured one from the Crystallography Open Database"}, "values": {"host_band_gap_eV": 9.07, "stable_charges": [0, -1], "further_charges_may_be_stable": true, "transition_levels": [{"charges": "0/-1", "above_valence_band_eV": 3.33, "below_conduction_band_eV": 5.74}]}, "ground_state": {"method": "r²SCAN", "program": "our DFT code", "energy_above_hull_meV_per_atom": 4, "magnetic_order": "none"}, "notes_on_the_results": {"notes": ["Charges from +1 to −1 were calculated, in a supercell of 110 atoms whose images lie 13.0 Å apart. There, at one mean-value k-point, away from Γ, VASP relaxed ten defect structures with PBEsol, and then, with r²SCAN, the best at each charge that the defect held. A relaxation stops, often at its first step in the second functional, once it is predicted to gain under 4 meV more in the first or 8 meV in the second, and that gain is counted. One that runs out of steps may have up to 50 meV left. The size correction (after Kumagai and Oba) uses a static permittivity of 6.3 to 7.7 by axis. Of three sites it is on the one that is lowest at a charge of −1, by 0.52 and 0.52 eV in PBEsol. Its other charges were started only there, and on another site its levels may differ.", "VASP then ran DD-RSH-CAM on three of the defect's structures and on the perfect cell, with the atoms held. Those are the states that were stable in r²SCAN or might become so, and the hybrid hasn't tested any other charge. The valence-band top is the perfect cell's highest level, moved by r²SCAN's step from its k-point to the true top, and the gap of 9.1 eV is DD-RSH-CAM's by our DFT code. DD-RSH-CAM's share of exact exchange falls from 100% at short range to 42% at long range, which is the inverse of the crystal's electronic permittivity, and is half way between at 0.4 Å.", "As the Fermi level rises through the gap, the defect's charge goes from 0 to −1. (0/−1) lies 3.33 eV above the valence-band top and 5.74 eV below the conduction-band bottom. No positive state was found to be stable in the gap (but no starting structure put a second hole into the first one's distortion).", "Counting from the valence-band top, the study from r²SCAN's energies, in HSE06's gap of 6.2 eV, has (0/−1) at 2.42 eV. That puts (0/−1) 3.75 eV below HSE06's conduction-band bottom. That study's energy at a charge of 0 isn't plain r²SCAN's, whose self-interaction tends to spread a carrier. The trapped hole's energy is taken from its orbital, as calculated in the same structure without that carrier.", "At a charge of −1, it has 4 O at 1.62 Å, where B had 4 O at 1.47 Å. At a charge of 0, with one unpaired electron and 88% of the atoms' spin on two O, it has 4 O at 1.55 to 1.66 Å, where B had 4 O at 1.47 Å.", "With self-interaction taken out, the study in r²SCAN traps a hole 2.42 eV from the valence-band top, at a charge of 0. Methods can differ by half an eV or more on such a carrier, even on one structure."]}, "run_times": {"this_property": ["Our DFT code, r²SCAN DFPT permittivity and Born charges with their ground state (55 atoms, 3×3×3 k-mesh, further k-points of its own for the field's response): 41 s on 16 vCPUs (Intel Xeon).", "Our DFT code, RPA@r²SCAN dielectric matrix at one q-point with its ground state (55 atoms, 1 k-point, 3,228 empty bands, 100 eV screening cutoff): 5.2 min on 16 vCPUs (Intel Xeon).", "Our DFT code, DD-RSH-CAM single point (55 atoms, 2×2×2 k-mesh): 5.7 min on 16 vCPUs (Intel Xeon).", "Our DFT code, r²SCAN single point (55 atoms, 3×3×3 k-mesh): 13 s on 16 vCPUs (Intel Xeon).", "Our DFT code, HSE06 single point (55 atoms, 2×2×2 k-mesh): 1.7 min on 16 vCPUs (AMD EPYC).", "Our DFT code, r²SCAN single point with band energies (55 atoms, 32 k-points, bands at 4 k-points): 26 s on 16 vCPUs (Intel Xeon).", "Our DFT code, r²SCAN DFPT Γ-point phonons, permittivity and Born charges with their ground state (55 atoms, 3×3×3 k-mesh, further k-points of its own for the field's response): 8.7 min on 16 vCPUs (Intel Xeon).", "pydefect, finite-size charge corrections, 17 runs: 1 to 3 s each on 4 vCPUs, summing to 36 s.", "Its runs, timed or not, include those on the perfect crystal, and the semilocal search for the defect's structures."]}}